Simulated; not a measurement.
{"formula": "BaTe2", "space_group": "I4/mcm", "property": "point defect", "of": {"defect": "Sb on Te's site"}, "method": {"name": "HSE06 supercell at one k-point, with the atoms held where r²SCAN+rVV10 left them after a search in PBEsol, and corrected for its size", "program": "VASP 6.6.1, with our DFT code for the band gap and the permittivities, and pydefect 0.10.1 for the correction", "known_error": "Only two deep acceptors' levels were checked, which were 0.06 and 0.13 eV deeper than measured."}, "notes": ["Charges from +1 to −1 were calculated, in a supercell of 48 atoms whose images lie 13.5 Å apart. There, at one mean-value k-point, away from Γ, VASP relaxed nine defect structures with PBEsol, and then, with r²SCAN+rVV10, the best at each charge that the defect held. A relaxation stops, often at its first step in the second functional, once it is predicted to gain under 4 meV more in the first or 8 meV in the second, and that gain is counted. One that runs out of steps may have up to 50 meV left. The size correction (after Kumagai and Oba) uses a static permittivity of 9.6 to 11.8 by axis.", "Only the nearest neighbours are listed, so longer bonds may be left out.", "The remaining notes are on the crystal's structure and ground state.", "Without spin–orbit coupling, a narrow gap in r²SCAN+rVV10 of a compound of Sb, Te, Hg or Tl can be too wide as well as too narrow."], "caution": "The crystal's structure or ground state is in some doubt; see the notes after the results.", "values": {"host_band_gap_eV": 1.12, "stable_charges": [0, -1], "transition_levels": [{"charges": "0/-1", "above_valence_band_eV": 0.24, "below_conduction_band_eV": 0.88}]}, "structure": {"cell": {"a": 7.204, "c": 8.925}, "sites": [["Ba", "4a", 0, 0, 0.25], ["Te", "8h", 0.1368, 0.6368, 0]], "relaxed_in": "r²SCAN+rVV10", "starting_structure": "a calculated one from the Materials Project"}, "ground_state": {"method": "r²SCAN+rVV10", "program": "our DFT code", "energy_above_hull_meV_per_atom": 0, "magnetic_order": "none"}, "notes_on_the_results": {"notes": ["VASP then ran HSE06 on three of the defect's structures and on the perfect cell, with the atoms held. Those are the states that were stable in r²SCAN or might become so, and the hybrid hasn't tested any other charge. The valence-band top is the perfect cell's highest level, moved by r²SCAN's step from its k-point to the true top, and the gap of 1.1 eV is HSE06's by our DFT code. These values leave out spin–orbit coupling, which narrows the ground state's gap by 0.05 eV.", "As the Fermi level rises through the gap, the defect's charge goes from 0 to −1. (0/−1) lies 0.24 eV above the valence-band top and 0.88 eV below the conduction-band bottom. No positive state was found to be stable in the gap (though the crossing (+1/0) lies only 0.21 eV inside the valence band).", "Counting from the valence-band top, the study from r²SCAN+rVV10's energies, in the same gap, has (0/−1) at 0.21 eV.", "At a charge of −1, it has 2 Te at 2.82 to 3.09 Å, where Te had 1 Te at 2.79 Å, and lies 0.3 Å off the site. At a charge of 0, with one unpaired electron and 43% of the atoms' spin on one Sb, it has 1 Te at 2.80 Å, where Te had 1 Te at 2.79 Å.", "The remaining notes are on the crystal's structure and ground state.", "Learned potentials relaxed some other structures of this formula and put them higher, and DFT didn't calculate them, so one may still be lower."]}, "run_times": {"this_property": ["Our DFT code, r²SCAN single point, 2 runs (6 atoms): 7 s (75 k-points) and 7 s (192 k-points) on 4 vCPUs (AMD EPYC).", "Our DFT code, r²SCAN single point with band energies, 3 runs (6 atoms, 5×5×5 k-mesh): from 7 s (bands at 11 k-points) to 12 s (bands at 59 k-points) on 4 vCPUs (AMD EPYC), summing to 27 s.", "Our DFT code, HSE06 single point with band energies (6 atoms, 75 k-points, bands at 5 k-points): 80 s on 16 vCPUs (AMD EPYC).", "Our DFT code, r²SCAN DFPT Γ-point phonons, permittivity and Born charges with their ground state (6 atoms, 75 k-points, 7×7×7 k-mesh for the density and further k-points of its own for the field's response): 44 s on 16 vCPUs (AMD EPYC).", "pydefect, finite-size charge corrections, 10 runs: 2 to 3 s each on 4 vCPUs, summing to 21 s.", "Its runs, timed or not, include those on the perfect crystal, and the semilocal search for the defect's structures."]}}